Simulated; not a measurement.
{"step": "OCHNCHC(O)O* → CHNCHO* + CO2*", "face": "Cu(111)", "about": "Part of a network of reactions for the thermal atomic layer deposition of Cu on itself. The slab was cut from the crystal at rev-vdW-DF2's lattice (a = 3.608 Å), and is 6.2 Å thick, with its lowest 50% of atoms held. In rev-vdW-DF2's tests of this slab with Cl, CO and an adatom, a finer k-mesh than the energies' moved an energy of adsorption by up to 0.02 eV (1.4%), a wider cell (where the site was the same) by 0.03 eV (2.2%), and more held layers by 0.04 eV (3.0%), where the percentages are of those energies' mean size.", "method": "Plane-wave PAW DFT in our DFT code. rev-vdW-DF2 made the structures and vibrations, from starts that learned potentials proposed, and r²SCAN+rVV10, optB88-vdW and RPBE are single points on those structures. optB88-vdW is close kin to rev-vdW-DF2, so their agreement shows little, and RPBE has no dispersion, so it binds large fragments too weakly. A star marks what is adsorbed. Each fragment is alone in its cell on a clean face, where a film that grows is crowded and rough. Energies are electronic, with no zero-point energy unless they say so. The slab is Cu64, with its lowest 32 atoms held, in a cell of 0.90 nm² by 22.5 Å, with a dipole correction. Its k-mesh is 2×2 shifted for structures and 4×4 shifted for energies, which are extrapolated from a Gaussian smearing of 0.2 eV. Each energy had a search for lower electronic states. rev-vdW-DF2's also tested for a magnet, and the other methods have spin only where it found one. Wavenumbers are with the slab held still, so by the reduced mass the stretch of a bond to one of its atoms is too low, by up to about half where that atom is much the lighter. Reactants and products are each at their lowest found, and apart, from runs that aren't among those timed here. Atoms count as bonded within 1.22 times the sum of their covalent radii plus 0.1 Å, and hollows of different stacking aren't told apart.", "search": "The learned potential PET-MAD began 18 scans and 40 guesses with the bonds half made, and refined the lowest, which it also tried at 24 other places. Another learned potential climbed from 32 copies of the lowest tops. DFT tried 3 of the lowest paths, and a lower one may exist. Moves between sites and conformers are taken to be faster than the step. One calculator jumped between all these structures, which is the likely cause of any warning on its trajectory's energy.", "known_errors": ["Against 15 barriers of small molecules on Ru, Rh, Ir and NiAl, derived from measurements (three are those of functionals that match molecular beams, one of them RPBE), the mean absolute error was 0.41 eV (46% of the mean size) in rev-vdW-DF2, 0.50 (55%) in r²SCAN+rVV10, 0.35 (39%) in optB88-vdW and 0.16 (18%) in RPBE. On average rev-vdW-DF2 put the 7 from the gas 0.56 eV (77%) too low, the 5 splittings on the surface 0.29 eV (31%) too low and the 3 recombinations 0.28 eV (22%) too high. In rev-vdW-DF2, 29 differences between them of over 0.2 eV (0.87 on average) were 58% off, and 86% had the right sign. So rev-vdW-DF2 missed our pass mark (0.2 eV and 25%, with differences under 50% off and 85% right in sign). RPBE met it. Trends between faces are barely tested. No measured case had a halogen, a precursor or a large ligand, or was on Mo or a silicide.", "A random 162 steps were searched again on PET-MAD alone, about three times as hard and from another seed. In rev-vdW-DF2 its top was over 0.1 eV lower (about 14% of a typical barrier) in 24, and that much higher in 11. Only 10 of the lower ones were converged saddles that lead to the products, and those were at most 0.5 eV lower.", "As a test of the program alone, VASP made r²SCAN+rVV10 single points on the same structures for 1099 steps of smaller fragments without spin. Its barriers differed from our DFT code's by a mean 0.004 eV (0.6% of their mean size), and by at most 0.03."], "outcome": "The top is a saddle that was converged on DFT's forces, with a negative curvature along its mode. DFT relaxations from its two sides gave the structures before and after it. Those could stop at 0.05 eV/Å, so either may be a shelf and no true minimum.", "top_above_the_reactants_eV": {"rev-vdW-DF2": 0.96, "r²SCAN+rVV10": 1.13, "optB88-vdW": 0.94, "RPBE": 0.66, "range": "0.47 eV, 51% of their mean size (0.19 eV without RPBE)"}, "reaction_energy_eV": {"rev-vdW-DF2": 0.52, "r²SCAN+rVV10": 0.79, "optB88-vdW": 0.5, "RPBE": -0.19, "range": "0.98 eV, 196% of their mean size (0.29 eV without RPBE)", "signs": "differ, but only by RPBE's"}, "rates": {"about": "By transition-state theory, at kT/h over the highest in free energy of the top and the two sides, with no tunnelling, diffusion or count of equivalent paths. Where two fragments meet, a constant is per site, and is to be multiplied by both coverages. The adsorbate's atoms vibrate harmonically on a rigid slab, with imaginary modes and those under 50 cm⁻¹ raised to that, which understates the entropy of what is loosely bound.", "°C": [200, 300, 400], "forward": {"rev-vdW-DF2_zero_point_change_to_the_top_eV": -0.07, "rev-vdW-DF2_prefactor_over_the_top_at_300_°C_per_s": "1.1e+14", "log10_rate_constant_per_s": {"rev-vdW-DF2": [4.5, 6.2, 7.5], "r²SCAN+rVV10": [2.6, 4.7, 6.2], "optB88-vdW": [4.6, 6.4, 7.6], "RPBE": [7.6, 8.8, 9.7], "range": [5.0, 4.1, 3.5], "range_without_RPBE": [2.0, 1.7, 1.4]}}, "backward": {"rev-vdW-DF2_zero_point_change_to_the_top_eV": -0.01, "rev-vdW-DF2_prefactor_over_the_top_at_300_°C_per_s": "8.6e+10", "log10_rate_constant_per_s": {"rev-vdW-DF2": [6.5, 7.2, 7.8], "r²SCAN+rVV10": [7.5, 8.0, 8.5], "optB88-vdW": [6.3, 7.1, 7.7], "RPBE": [2.0, 3.5, 4.6], "range": [5.5, 4.5, 3.9], "range_without_RPBE": [1.2, 0.9, 0.8]}}}, "in_rev-vdW-DF2": {"apart": {"OCHNCHC(O)O*": "O to 1 Cu (×3); N to 2 Cu; C to 1 Cu", "CHNCHO*": "C to 2 Cu; N to 2 Cu; O to 1 Cu", "CO2*": "no bond to the slab"}, "along_the_path": {"before": {"eV_against_the_top_on_the_structures_mesh": -0.68, "parting_C5–C7_Å": 1.52, "bonded": "O to 1 Cu (×2); N to 2 Cu; C to 1 Cu"}, "top": {"eV_against_the_top_on_the_structures_mesh": 0.0, "parting_C5–C7_Å": 2.16, "bonded": "O to 1 Cu (×2); N to 2 Cu; C to 2 Cu"}, "after": {"eV_against_the_top_on_the_structures_mesh": -0.49, "parting_C5–C7_Å": 3.43, "bonded": "O to 1 Cu; N to 2 Cu; C to 2 Cu"}}, "at_the_top": {"bonds_to_the_slab_Å": {"O1–Cu(s)": [2.12], "N4–Cu(s)": [2.01, 2.16], "C5–Cu(s)": [1.97, 2.3], "O9–Cu(s)": [2.17]}, "own_bonds_Å": {"O1–C2": 1.25, "C2–H3": 1.11, "C2–N4": 1.36, "N4–C5": 1.38, "C5–H6": 1.1, "C7–O8": 1.19, "C7–O9": 1.22}, "bader_charge_e": -1.05, "bader_charges_e": {"O1": -1.11, "C2": 1.3, "H3": 0.08, "N4": -1.19, "C5": 0.14, "H6": 0.05, "C7": 1.91, "O8": -1.09, "O9": -1.14}, "work_function_eV": {"clean": 5.02, "with_it": 4.95}, "d_band_centre_of_the_bonded_atoms_when_clean_eV": -2.44, "largest_move_of_a_slab_atom_Å": 0.15, "wavenumbers_cm-1": "326i 49 71 91 100 154 169 198 238 256 263 349 519 526 554 657 812 919 1080 1168 1200 1244 1307 1513 1983 2933 2951", "structure_Å": "O1 0.00 0.00 2.20; C2 1.11 -0.47 2.53; H3 1.48 -0.38 3.56; N4 1.89 -1.15 1.64; C5 3.25 -1.30 1.72; H6 3.76 -0.70 2.49; C7 3.68 -3.26 2.51; O8 4.65 -3.08 3.19; O9 2.76 -3.99 2.19; Cu(s) -0.12 0.13 0.09; Cu(s) 2.59 0.09 0.02; Cu(s) 1.18 -2.12 0.02; Cu(s) 3.94 -2.13 0.07; Cu(s) 2.52 -4.34 0.06"}}, "run_times": ["a search for a fragment's poses with the learned potential PET-MAD (73 atoms): 586 s on 16 vCPUs (AMD EPYC).", "a search for a step's saddles with the learned potential PET-MAD (73 atoms): 993 s on 16 vCPUs (AMD EPYC).", "rev-vdW-DF2 search for a saddle and its ends in our DFT code, with the learned potential PET-MAD choosing the steps (73 atoms): 1,843 s on 16 vCPUs (Intel Xeon).", "rev-vdW-DF2 relaxation of a slab in our DFT code (64 atoms): 33 s on 16 vCPUs (AMD EPYC).", "rev-vdW-DF2 single point on a slab in our DFT code, with a search for lower electronic states, 3 runs (64 to 73 atoms): 61 to 1,225 s each on 16 vCPUs (AMD EPYC, Intel Xeon).", "r²SCAN+rVV10 single point on a slab in our DFT code, with a search for lower electronic states, 2 runs (64 to 73 atoms): 156 to 292 s each on 16 vCPUs (AMD EPYC).", "optB88-vdW single point on a slab in our DFT code, with a search for lower electronic states, 2 runs (64 to 73 atoms): 51 to 59 s each on 16 vCPUs (AMD EPYC).", "RPBE single point on a slab in our DFT code, with a search for lower electronic states, 2 runs (64 to 73 atoms): 42 to 101 s each on 16 vCPUs (AMD EPYC, Intel Xeon).", "searches for saddles and their ends with a learned potential, and not DFT (73 atoms): 37 s on one shared H100.", "rev-vdW-DF2 force constants of an adsorbate by finite differences in our DFT code, 2 runs (73 atoms): 610 to 786 s each on 16 vCPUs (Intel Xeon)."]}